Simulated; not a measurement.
{"formula": "C18H26N4NiO4", "space_group": "P-1", "property": "refractive index and optical absorption", "method": {"name": "r²SCAN+rVV10 by independent particles, moved to HSE06's gap, without excitons, local fields, phonons or spin–orbit coupling", "program": "dft", "known_error": "We have no test on magnets, and in our tests on 54 other crystals with direct gaps over 1.2 eV, it missed the refractive index measured below the gap by 3% on average."}, "notes": ["In a magnet one shift for all transitions is crude, and those within an ion's own shell, which colour many such crystals, are missing.", "The onsets share the error of HSE06's gap. In our tests on 44 magnetic insulators of 3d metals, HSE06 missed the measured gap, mostly an edge of absorption, by 0.7 eV on average, and was usually too wide.", "Coordinates of k are in the reciprocal axes of the conventional cell.", "The remaining notes are on the crystal's structure and ground state.", "Without a U, the gap in r²SCAN+rVV10 of a compound with moments on an open d shell can be several times too narrow.", "r²SCAN+rVV10 can choose the wrong magnetic order, or give one to a crystal that really has none."], "caution": "The crystal's structure or ground state is in some doubt; see the notes after the results.", "structure": {"cell": {"a": 8.064, "b": 7.461, "c": 7.751, "alpha": 92.43, "beta": 99.64, "gamma": 90.62}, "sites": [["N", "2i", 0.1785, 0.8472, 0.9039], ["N", "2i", 0.452, 0.4659, 0.277], ["H", "2i", -0.0452, 0.8415, 0.519], ["H", "2i", 0.0541, 0.6079, 0.9245], ["H", "2i", 0.0117, 0.3735, 0.5718], ["H", "2i", 0.1623, 0.7694, 0.5263], ["H", "2i", 0.2593, 0.4153, 0.8233], ["H", "2i", 0.2242, 0.3406, 0.1521], ["H", "2i", 0.2115, 0.4853, 0.3374], ["H", "2i", 0.2982, 0.2699, 0.3648], ["H", "2i", 0.3282, 0.0657, 0.8765], ["H", "2i", 0.4044, 0.2985, 0.6505], ["H", "2i", 0.3815, 0.7143, 0.3698], ["H", "2i", 0.4457, 0.1039, 0.2241], ["H", "2i", 0.5599, 0.2813, 0.8403], ["Ni", "1a", 0, 0, 0], ["C", "2i", 0.0374, 0.7638, 0.4466], ["C", "2i", 0.0374, 0.8462, 0.2737], ["C", "2i", 0.1651, 0.6672, 0.8867], ["C", "2i", 0.2829, 0.5584, 0.8286], ["C", "2i", 0.2881, 0.3858, 0.2829], ["C", "2i", 0.3183, 0.9209, 0.8613], ["C", "2i", 0.4295, 0.6353, 0.783], ["C", "2i", 0.4448, 0.8245, 0.8035], ["C", "2i", 0.5317, 0.3399, 0.7116], ["O", "2i", 0.0659, 0.2126, 0.8596], ["O", "2i", 0.1334, 0.9783, 0.261]], "relaxed_in": "r²SCAN+rVV10", "starting_structure": "a measured one from the Crystallography Open Database"}, "values": {"refractive_index_at_long_wavelengths": 1.69, "electronic_permittivity": 2.84, "refractive_index_at_589_nm": 1.72, "refractive_index_at_589_nm_by_polarisation": {"at 29° from c": 1.57, "at 32° from b": 1.73, "at 38° from a": 1.84}, "birefringence_at_long_wavelengths": 0.241, "birefringence_at_589_nm": 0.276, "abbe_number": 30, "onset_of_direct_absorption_at_1_per_μm_eV": 4.92, "onset_above_band_gap_eV": 0.45, "onset_of_direct_absorption_at_10_per_μm_eV": 4.98, "direct_absorption_at_589_nm_per_μm": 0, "efficiency_of_an_ideal_solar_cell_0.5_μm_thick_by_direct_absorption_percent": 0.0}, "ground_state": {"method": "r²SCAN+rVV10", "program": "dft", "energy_above_hull_meV_per_atom": 142, "magnetic_order": "ferromagnetic", "kind_of_order_is_decided_in_this_method": false}, "notes_on_the_results": {"notes": ["Every transition is moved up by 1.43 eV, which makes the least direct gap 4.55 eV, as in HSE06. The band gap in HSE06 is 4.47 eV, and without a phonon or the flip of a spin nothing is absorbed between the two.", "The transition across r²SCAN+rVV10's least direct gap, at the zone-boundary point k = (0.5, 0, 0), is forbidden or nearly so: its Kane energy 2|p|²/m is under 0.01 eV. The first transition at that point whose mean Kane energy is 1 eV or more lies 0.46 eV higher.", "Direct absorption that is under 1 per μm, but can still matter in a thick piece, begins at the least direct gap of 4.55 eV.", "Some polarisation reaches 1 per μm at 4.66 eV, and at 4.93 eV all of them do, a spread of 0.27 eV. The first polarisation lies at 42° from c and the last at 20° from c, 62° apart. In between, the strongest absorption falls back to 0.59 per μm, at 4.85 eV.", "Up to 12 eV, the mean ε₂, smoothed by 0.1 eV, has peaks of 2.9 at 5.3 eV, 3.6 at 7.0 eV, 2.2 at 8.3 eV and 1.9 at 10.4 eV.", "The remaining notes are on the crystal's structure and ground state.", "The crystal's relaxation moved far from the starting structure.", "Its volume ends 8% smaller and its cell's c ends 6% shorter than in the measured structure from which it began. The calculation leaves out thermal and zero-point expansion.", "The magnetic order is undecided, since the lowest states are too close to rank with confidence. The spins lie 7.5 Å or more apart and hardly couple, so they would be paramagnetic at all but the lowest temperatures."]}, "run_times": {"this_property": ["HSE06 single point with band energies (53 atoms, 16 k-points, bands at 1 k-point, spin-polarised): 37 s on 32 vCPUs (Intel Xeon).", "r²SCAN+rVV10 single point with independent-particle optics (53 atoms, 90 k-points, 205 bands, k·p interpolation between the k-points, spin-polarised): 79 s on 16 vCPUs (AMD EPYC).", "r²SCAN+rVV10 single point with independent-particle optics (53 atoms, 90 k-points, 1 k-point for the optics, 77 empty bands, spin-polarised): 2.3 min on 16 vCPUs (AMD EPYC).", "Together these used 78 vCPU-minutes."]}}